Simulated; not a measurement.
{"formula": "ZrRh6Ge3P", "space_group": "P-6m2", "property": "Bader charges", "method": {"name": "r²SCAN, with Bader's analysis of the density", "program": "our DFT code", "known_error": "In our tests on over 100 crystals, our DFT code's and VASP's mean charges of an element differed by 0.01 e in the median, and by about 0.3 e at most, in perchlorates, where our DFT code's match a calculation with all the electrons."}, "notes": ["Sites are numbered by element in the order of the structure's list, and are given only where an element's atoms differ by 0.05 e or more.", "A Bader charge is not an oxidation state: in a salt it's usually smaller, and in an alloy it also counts how the atoms share the space.", "Our own script averages the atoms' charges, and gives any maximum of the density on a bond between two like atoms of a non-metal or metalloid to those atoms.", "Electrons between the atoms, as in an electride, count as an atom's unless the density has a maximum there."], "structure": {"cell": {"a": 7.023, "c": 3.788}, "sites": [["Zr", "1a", 0, 0, 0], ["Rh", "3j", 0.527, 0.473, 0], ["Rh", "3k", 0.1996, 0.8004, 0.5], ["Ge", "3k", 0.8056, 0.1944, 0.5], ["P", "1c", "1/3", "2/3", 0]], "relaxed_in": "r²SCAN", "starting_structure": "a calculated one, made by putting other elements into a structure from the Materials Project or the Crystallography Open Database and relaxing it with the learned potential PET-OMat"}, "values": {"mean_charges_e": {"Zr": 1.77, "Rh": -0.4, "Ge": 0.23, "P": -0.06}, "charges_of_unlike_sites_e": {"Rh1": -0.31, "Rh2": -0.49}, "mean_basin_volumes_Å3": {"Zr": 14.8, "Rh": 15.8, "Ge": 13.5, "P": 11.6}}, "ground_state": {"method": "r²SCAN", "program": "our DFT code", "energy_above_hull_meV_per_atom": 32, "magnetic_order": "none"}, "run_times": {"this_property": ["Our DFT code, r²SCAN single point with Bader charges (11 atoms, 637 k-points): 48 s on 4 vCPUs (AMD EPYC)."]}}